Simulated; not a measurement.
{"material": "amorphous La₀.₇Si₀.₃O₁.₆₅ on monolayer MoSe₂", "family": "amorphous insulators on monolayer channels", "design": {"channel": "MoSe2", "host": "La", "guest": "Si", "share": 0.3, "nitrogen": 0}, "what": "band alignment of amorphous La₀.₇Si₀.₃O₁.₆₅ and monolayer MoSe₂, as the mean of 15 stacks", "method": "A stack is periodic, with one perfect trigonal prismatic sheet of 12 formula units between the two faces of a film of the insulator. The film was melted and quenched alone by the learned potential PET-MAD, with every mass set to 25 u, and four hydrogens on each face, which extra anions balance (two H₂O in an oxide). Restraints kept it within 21 Å, the anions apart, and each hydrogen on an anion near its face. That potential, with D3's dispersion, laid the sheet on the film and set the stack's height. Then r²SCAN+rVV10 relaxed its atoms for up to about eight steps at Γ, and r²SCAN at one other k-point lined up the sheet and the film's middle by the potentials at their atoms. The insulator's edges are medians over 6 cells of the glass alone, which PET-MAD quenched and r²SCAN relaxed. They are from PBE0 with 1/ε∞ of exact exchange, in one snapshot of PET-MAD's zero-point and 300 K vibrations. The sheet is cut from the 2H crystal, as r²SCAN+rVV10 relaxes that. Its edges are the free sheet's in HSE06, each moved as spin–orbit coupling moves r²SCAN's. The code is our DFT code, but for the crystal, the spin–orbit shifts and the glass's ε∞, which are VASP's. The optical permittivity is from r²SCAN in VASP.", "check_against_measurements": {"summary": "This method failed its check, against 20 barriers for holes by photoemission on MoS₂ and WS₂ of one or more layers. A change of insulator was 1.31 eV off (root mean square), where 0.5 was allowed and predicting no change gives 1.28. The values were 1.0 eV off, and the worst, one each of TiO₂ and ZnO, 2.5 eV. Three changes of channel on silica were 0.95 eV off, against 0.57. Six conduction edges by internal photoemission were from 0.4 eV too low to 1.4 eV too high. These figures are from before hydrogen was tethered to the anions in the melt. The channel's gap, which the barrier for electrons subtracts, is unchecked, as are the density, the permittivity and the bonds.", "properties": {}}, "caveats": ["The barriers rest on the dipoles of the film's faces, which the potential and the assumed amount of hydrogen set, and the standard errors leave that out. The potential feels no long-range field, and nothing keeps a film unpolarised. So a stack's barriers are for the film's middle, between faces whose own can differ by 2 eV. An insulator that is grown on a sheet may meet it quite differently, and its screening of the sheet's gap isn't included.", "A stack has a gap if r²SCAN gives it over 0.3 eV at its one k-point. The others are averaged in, and the mean is unsound if they are the majority.", "By our own rule, a cell is partly crystallised if its cations' strongest Bragg peak is over half a perfect crystal's. Glassy ones have 0.15 to 0.4 of it, and some lie between.", "The hybrid's gaps of these glasses can miss those of real films by about 2 eV either way. Silica's is 9.9 eV against a measured 8.9 (Afanas'ev and Stesmans, 2000).", "The quick quench leaves defects in some films, such as molecules of water, or silicon with under four anions."], "percent_of_stacks_with_a_gap": 100.0, "channel_gap_ev": 1.799, "values": {"electron_barrier_ev": 3.182, "hole_barrier_ev": 1.05, "insulator_gap_ev": 6.03, "density_g_cm3": 5.313, "optical_permittivity": 3.626}, "standard_errors_of_sampling": {"electron_barrier_ev": 0.095, "hole_barrier_ev": 0.078, "insulator_gap_ev": 0.083, "density_g_cm3": 0.022, "optical_permittivity": 0.031}, "standard_deviation_between_stacks_ev": 0.266, "with_the_glass_edges_from": {"r2scan": {"electron_barrier_ev": 2.491, "hole_barrier_ev": 0.032}, "hse06": {"electron_barrier_ev": 2.894, "hole_barrier_ev": 0.708}, "dielectric_dependent_pbe0_at_rest": {"electron_barrier_ev": 3.333, "hole_barrier_ev": 1.26}}, "partly_crystallised_but_counted_with_the_rest": {"stacks": "0 of 15", "cells_of_the_glass": "0 of 6"}, "estimate_for_four_sheets": {"how": "No such stack was calculated. Four free sheets' edges are placed by the potentials at their outermost sheet's atoms, in the monolayer's line-up. They are from a 6×6 k-mesh, which can widen the gap by about 0.1 eV.", "electron_barrier_ev": 3.221, "hole_barrier_ev": 1.271, "channel_gap_ev": 1.539}, "definitions": "The barrier for holes is the channel's valence edge less the insulator's, and that for electrons is the insulator's conduction edge less the channel's. By our own rule, the glass's valence edge passes over one filled level for every 20 anions, which in oxides usually puts it 0.2 to 0.7 eV under the highest, and with nitrogen can put it further. Its conduction edge passes over up to as many empty levels that are spread over fewer than ten atoms.", "run_times": ["r²SCAN and HSE06 on the channel in our DFT code, 2 runs (3 to 12 atoms): 10 to 58 s each on 16 vCPUs (AMD EPYC).", "melt, quench and vibrations of the glass with PET-MAD, 6 runs (98 atoms): 1,743 to 2,119 s each on 4 vCPUs (AMD EPYC).", "r²SCAN relaxation of the glass in our DFT code, 6 runs (98 atoms): 202 to 848 s each on 16 vCPUs (AMD EPYC, Intel Xeon).", "levels of the glass in our DFT code, once with HSE06 and twice with dielectric-dependent PBE0, 6 runs (98 atoms): 207 to 514 s each on 16 vCPUs (AMD EPYC).", "melt and quench of the film with PET-MAD, 16 runs (126 atoms): 1,905 to 2,427 s each on 4 vCPUs (AMD EPYC).", "relaxation of the sheet on the film with PET-MAD and D3, 16 runs (162 atoms): 372 to 684 s each on 4 vCPUs (AMD EPYC).", "r²SCAN+rVV10 relaxation of the stack in our DFT code, 15 runs (162 atoms): 91 to 214 s each on 16 vCPUs (AMD EPYC, Intel Xeon).", "r²SCAN+rVV10 relaxation of the stack in our DFT code, with no result as it stopped with an error, 2 runs: 268 to 333 s each on 16 vCPUs (AMD EPYC)."]}